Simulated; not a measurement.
{"formula": "(O2)AuF6", "space_group": "P-1", "property": "relaxed structure and formation energy", "method": {"name": "r²SCAN+rVV10", "program": "our DFT code", "known_error": "On crystals of molecules or chains in our tests, it missed measured formation enthalpies by 0.07 eV per atom and volumes by 3% on average; but in 131 F-rich crystals, r²SCAN+rVV10, mostly without a U, made every volume smaller than the measured one, by 6% on average. Its competing phases and elements may have used any of our builds. Put on one zero, their energies agreed within 0.13 meV per atom in nine of ten, but about one magnetic run in fifty ended in another state."}, "notes": ["DFT took every step of the relaxation. No distortion of lower symmetry was looked for, except any that an order of spins or orbitals brings, so the crystal may be unstable against one.", "The values with spin–orbit coupling rest on a further run, with no atom moved and the spins started along c. All the others leave it out. In our tests on six compounds, our DFT code and VASP differed by 0.01 eV per atom on average in the coupling's effect on the formation energy.", "The hull is built from a list of measured and predicted phases of these elements, in the same method. Most of those were relaxed by a learned potential and then loosely by DFT, which in a few left the potential's cell as it was.", "In our tests the cohesive energies of 22 transition metals missed by 0.4 eV per atom on average, and a compound carries its elements' errors in proportion.", "The cohesive energy is relative to free atoms, and not to free molecules.", "A label such as F1 counts that element's sites, in the structure's order.", "The formation energy is relative to fcc Au, O₂ molecules and F₂ molecules.", "r²SCAN+rVV10 can choose the wrong magnetic order, or give one to a crystal that really has none."], "caution": "Some of these results are doubtful; see the notes after them.", "structure": {"cell": {"a": 4.805, "b": 4.874, "c": 5.054, "alpha": 87.35, "beta": 79.67, "gamma": 76.44}, "sites": [["Au", "1a", 0, 0, 0], ["O", "2i", 0.3986, 0.491, 0.4614], ["F", "2i", 0.0601, 0.3057, 0.1867], ["F", "2i", 0.2128, 0.0976, 0.6669], ["F", "2i", 0.3528, 0.7671, 0.0817]], "relaxed_in": "r²SCAN+rVV10", "before_relaxation": {"source": "a calculated one from the Materials Project", "space_group": "P-1", "cell": {"a": 4.853, "b": 4.951, "c": 5.143, "alpha": 85.56, "beta": 79.53, "gamma": 76.16}, "sites": [["Au", "1a", 0, 0, 0], ["O", "2i", 0.3966, 0.4908, 0.4633], ["F", "2i", 0.0646, 0.2951, 0.1838], ["F", "2i", 0.2154, 0.1024, 0.6714], ["F", "2i", 0.3484, 0.7612, 0.0848]]}}, "values": {"formation_energy_eV_per_atom": -0.793, "energy_above_hull_meV_per_atom": 5, "cohesive_energy_eV_per_atom": 2.44, "band_gap_eV": 0.4, "gap_is_direct": false, "least_direct_gap_eV": 0.53, "density_g_per_cm3": 5.03, "volume_Å3_per_atom": 12.58, "magnetic_order": "ferromagnetic", "kind_of_order_is_decided_in_this_method": false, "net_moment_μB_per_formula_unit": 1.0, "formation_energy_with_spin_orbit_eV_per_atom": -0.823, "band_gap_with_spin_orbit_eV": 0.37, "dimensions_of_bonding": 0, "is_polar": false, "nearest_neighbours_Å": {"O–O": 1.14, "Au–F": 1.9}, "neighbours": {"Au": "6 F (2 at 1.90 and 4 at 1.91 Å) [AuF₆ octahedron, angles 87 to 93°]", "O": "1 O at 1.14 Å", "F1": "1 Au at 1.90 Å", "F2": "1 Au at 1.91 Å", "F3": "1 Au at 1.91 Å"}, "lowest_mixture_of_other_formulas": [{"formula": "AuF5", "space_group": "P2_1/c", "share_of_atoms": 0.667, "formation_energy_eV_per_atom": -0.967, "structure_is_by_analogy": true}, {"formula": "OF", "space_group": "C2", "share_of_atoms": 0.222, "formation_energy_eV_per_atom": -0.121, "structure_is_from": "Alexandria"}, {"formula": "O2", "space_group": "C2/m", "share_of_atoms": 0.111, "formation_energy_eV_per_atom": -0.068, "structure_is_from": "the Materials Project"}], "energy_above_that_mixture_meV_per_atom": -113, "lower_form_from_a_second_start": {"space_group": "P-1", "cell": {"a": 5.037, "b": 4.971, "c": 4.917, "alpha": 98.21, "beta": 75.48, "gamma": 77.55}, "sites": [["Au", "1a", 0, 0, 0], ["O", "2i", 0.4162, 0.4798, 0.4468], ["F", "2i", 0.0301, 0.3372, 0.2158], ["F", "2i", 0.214, 0.0679, 0.6501], ["F", "2i", 0.3473, 0.7788, 0.0321]]}}, "measured": ["Measured: volume 13.06 Å³/atom (diffraction).", "Measured: volume 13.27 Å³/atom (diffraction)."], "notes_on_the_results": {"notes": ["The strongest bonds, judged by their lengths, form separate AuF₆ and O₂ groups, and the shortest contact between those is O–F at 2.31 Å.", "Started from a learned potential's guess instead, DFT relaxes the crystal into another form, with space group P-1 and 12.65 Å³ per atom, which is 5 meV per atom lower. That form is ferromagnetic, with moments of up to 0.29 μB within atomic spheres.", "Neighbours in that form: Au has 6 F (2 at 1.90 and 4 at 1.91 Å) [AuF₆ octahedron, angles 87 to 93°]. O has 1 O at 1.14 Å. F1 has 1 Au at 1.91 Å. F2 has 1 Au at 1.90 Å. F3 has 1 Au at 1.91 Å.", "In that form the strongest bonds, judged by their lengths, form separate AuF₆ and O₂ groups, and the shortest contact between those is O–F at 2.33 Å.", "The other values and the later notes are of the crystal, and not of that form.", "The crystal lies 5 meV per atom above another structure of this formula, one from the Materials Project in space group P-1 too, with much the same sites. That structure has a formation energy of −0.798 eV per atom and 12.6 Å³ per atom, and is listed with 9 atoms in its primitive cell. On its own mesh of k-points, that structure's gap is 0.7 eV in r²SCAN+rVV10 (a full calculation may find another magnetic order, and a gap that differs by about 1 eV).", "The AuF₅ in the mixture lies 11 meV per atom below a measured form, which is in space group Pnma (COD 1510145).", "The magnetic order is undecided, since the lowest states are too close to rank with confidence.", "The gap depends on the order: in r²SCAN+rVV10 and on the same k-points, another state, with opposed spins and no net moment, has a gap that is 0.06 eV wider.", "The band gap runs from the top of the valence bands at the zone-boundary point k = (0, 0.5, 0.5) in the minority spin to the bottom of the conduction bands at Γ in the other. The least direct gap within one spin lies at a point near k = (0.05, 0.48, 0.38). Here k is in the reciprocal axes of the conventional cell.", "In r²SCAN+rVV10, a gap as narrow as this crystal's is often half the real one, or less."]}, "run_times": {"relaxation_and_ground_state": ["The learned potential PET-MAD, first guess at the structure, which DFT may not use (9 atoms): 19 s on 4 vCPUs (AMD EPYC).", "Our DFT code, r²SCAN+rVV10 single point, 5 runs (9 atoms, spin-polarised): from 7 s (90 k-points) to 82 s (384 k-points) on 4 vCPUs (Intel Xeon), summing to 3.1 min.", "Our DFT code, r²SCAN+rVV10 relaxation, 7 runs (spin-polarised): from 12 s (9 atoms, 90 k-points, 6 steps) to 26 s (9 atoms, 180 k-points, 9 steps) on 16 vCPUs (AMD EPYC), summing to 2.2 min.", "Our DFT code, r²SCAN+rVV10 single point, 2 runs (9 atoms, light settings): 8 s (180 k-points) and 8 s (168 k-points) on 4 vCPUs (AMD EPYC).", "Our DFT code, r²SCAN+rVV10 single point, 27 runs (spin-polarised, light settings): from 6 s (9 atoms, 168 k-points) to 15 s (18 atoms, 105 k-points) on 16 vCPUs (AMD EPYC), summing to 4.4 min.", "Our DFT code, r²SCAN+rVV10 relaxation (18 atoms, 192 k-points, spin-polarised, 2 steps): 25 s on 16 vCPUs (AMD EPYC).", "Our DFT code, r²SCAN+rVV10 single point with band energies, 2 runs (9 atoms, 384 k-points, spin-polarised): 15 s (bands at 15 k-points) and 33 s (bands at 575 k-points) on 16 vCPUs (AMD EPYC).", "Our DFT code, r²SCAN+rVV10 single point with band energies, 2 runs (9 atoms, spin-polarised): 19 s (120 k-points, bands at 20 k-points) and 43 s (384 k-points, bands at 60 k-points) on 4 vCPUs (Intel Xeon 6975P-C).", "Our DFT code, r²SCAN+rVV10+SOC single point with band energies (9 atoms, 120 k-points, bands at 20 k-points): 2.8 min on 4 vCPUs (Intel Xeon 6975P-C).", "Together these used 2.6 vCPU-hours."]}}